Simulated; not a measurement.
{"material": "amorphous SiO₂/largely crystalline HfO₂ with an oxide layer of 75% Ta and 25% B", "family": "dipole layers between amorphous silica and largely crystalline hafnia", "design": {"dopant": "Ta", "codopant": "B", "share": 25}, "added_cations_1e14_per_cm2": {"B": 1.81, "Ta": 5.44}, "method": "Learned potentials made this structure. NEP89 quenched the two films, and PET-MAD relaxed them, and then, with every mass set to 25 u, melted the middle of the stack at 5000 K, held it at 3200 K for 4.5 ps, cooled it to 1400 K in 9 ps and then to 100 K, and relaxed it. r²SCAN at 500 eV (PAW, Γ point, dipole correction) then relaxed it for up to 12 steps, towards 0.12 eV/Å. Atoms tagged 0 stayed where the potentials put them, and those tagged 2 moved as one body. The undoped stacks' and crystalline oxides' values were calculated beforehand in the DFT code, with the same PAW files. A threshold shift is the vacuum step of a blank, which is the same stack with a layer of HfO₂, less this stack's.", "check_against_measurements": "This method missed its check: for six elements, differences between mean shifts were 0.32 V off, where 0.25 was allowed and predicting no change gives 0.44. That supports a large change's direction, and not its size. The other quantities are unchecked.", "limits": "There is no silicon channel, gate metal or fixed charge, and the layer was put at the interface by hand. The potentials have no explicit long-range electrostatics. PET-MAD's energies favour large dipoles more than r²SCAN's do, so it probably exaggerates differences between layers. The slab's free faces can set its gap. The melt's height is fixed by an assumed volume for each oxide, which the added thickness mostly repeats.", "note": "This is one small glass. Its step scatters from glass to glass by 0.6 to 1.2 V, depending on the layer, so only the mean of many is a prediction. A state's shares are as the DFT code divides it among the atoms, and another division would give other shares.", "zero_of_the_shifts": "The blank only adds HfO₂ to HfO₂, which should shift nothing, yet its vacuum step lies 0.26 ± 0.05 V from that of the stack with no layer, for an unknown cause. So the zero of these shifts is unsure by about that much, and those from the blank were mostly more negative than the measured ones. This layer's mean shift is negative from the blank and positive from the stack with no layer, so the calculation doesn't show which way it moves a threshold.", "threshold_shift_of_all_cells_V": {"mean": -0.189, "standard_error": 0.071, "cells": 127, "mean_from_the_stack_with_no_layer": 0.075}, "r2SCAN": {"vacuum_step_hafnia_less_silica_eV": -1.226, "slab_gap_eV": 3.743, "highest_filled_state_shares": {"O": 0.94, "Si": 0.0, "Hf": 0.04, "B": 0.0, "Ta": 0.02}, "lowest_empty_state_shares": {"O": 0.36, "Si": 0.0, "Hf": 0.14, "B": 0.0, "Ta": 0.5}, "threshold_shift_V": 0.342, "largest_force_left_eV_per_angstrom": 0.865, "dopants": {"B": {"effective_coordination_number": 3.39, "oxygen_bond_angstrom": 1.422, "share_of_its_oxygens_on_Si": 0.17, "share_of_its_oxygens_on_Hf": 0.5}, "Ta": {"effective_coordination_number": 5.04, "oxygen_bond_angstrom": 1.942, "share_of_its_oxygens_on_Si": 0.17, "share_of_its_oxygens_on_Hf": 0.69}}, "Si_O_Si_bridges": 45, "oxygens_on_one_Si": 6, "O_O_bonds": 0}, "structure_from_the_learned_potentials": {"cell_angstrom": [10.5, 10.5, 30.0], "elements": "O Si O O O O Si O O O Si O O Si O O Si Si Si O O Si O O O Si Si O Si O O O Si O O Si Si O O Si O Si O Si O O O O Si Si O O Si O O Si O O Si O O O O O O O Si O O O Si O O O Hf O O O O O Hf O O Hf O O Hf O O O Hf O O O Hf O O O Hf O Hf O O O O O O O O O O O Hf O O Hf Hf Hf O O Hf O O Hf Hf Hf Hf Hf Hf Hf O O O Hf Hf Hf O O O O O O Hf O O B O O O Ta O O O Ta Ta O O O Ta Ta O B O Ta O O O O O O", "tags": "01001000101100110111010010110011010010011000100000010010000101110110111111221222111211221221211221211122211212222211212222212122211111112111121211111111111111111111111111", "positions_angstrom": [[7.891, 5.193, 6.565], [9.343, 1.763, 10.626], [6.822, 0.282, 8.295], [1.609, 0.13, 8.246], [1.871, 1.574, 10.529], [0.536, 1.276, 6.124], [8.693, 3.921, 7.23], [8.406, 7.182, 8.267], [2.826, 9.4, 11.855], [0.491, 7.145, 8.159], [8.896, 4.59, 10.357], [7.821, 1.74, 10.104], [2.058, 3.404, 5.616], [9.74, 7.282, 9.205], [9.65, 6.057, 10.347], [6.949, 8.786, 10.138], [4.563, 2.6, 8.504], [4.178, 1.603, 13.87], [3.178, 5.234, 11.715], [7.382, 4.577, 10.96], [5.439, 8.671, 7.999], [9.555, 9.36, 11.591], [3.94, 5.146, 5.477], [1.858, 6.798, 5.886], [2.447, 3.812, 11.914], [4.308, 0.776, 6.175], [6.103, 5.555, 11.092], [0.188, 8.703, 12.576], [6.03, 9.64, 9.149], [7.02, 7.79, 6.092], [5.384, 8.965, 12.23], [7.799, 1.279, 15.42], [7.302, 1.797, 8.561], [9.791, 8.65, 10.124], [4.41, 7.724, 5.731], [0.564, 7.515, 6.563], [6.819, 8.391, 11.717], [9.622, 7.086, 5.935], [4.414, 2.258, 5.427], [3.047, 2.475, 11.204], [9.661, 0.492, 11.601], [1.221, 1.483, 9.048], [6.127, 2.892, 8.602], [3.434, 6.524, 6.213], [3.973, 1.748, 12.264], [3.928, 3.719, 7.549], [5.436, 10.142, 5.818], [4.317, 1.161, 7.767], [8.194, 6.815, 6.686], [3.628, 3.622, 5.96], [8.135, 2.38, 7.277], [2.503, 6.429, 12.632], [0.884, 2.815, 6.545], [3.536, 6.479, 7.823], [10.137, 1.443, 9.262], [1.424, 10.497, 6.624], [8.848, 4.271, 8.79], [2.868, 0.084, 5.887], [5.616, 8.594, 6.382], [9.641, 3.312, 11.107], [0.703, 9.109, 6.305], [6.762, 6.807, 11.873], [6.761, 3.09, 17.223], [4.833, 10.299, 10.065], [10.112, 3.799, 6.456], [3.983, 2.844, 9.958], [4.009, 6.501, 9.343], [1.507, 2.741, 8.061], [3.977, 7.906, 10.153], [8.166, 8.995, 12.339], [4.236, 9.195, 11.092], [2.927, 5.622, 10.165], [6.436, 3.359, 20.134], [1.393, 0.625, 19.067], [10.039, 0.61, 23.044], [8.291, 9.994, 22.757], [0.635, 3.586, 19.457], [6.539, 9.672, 24.569], [8.29, 7.27, 22.565], [8.286, 2.021, 22.558], [6.839, 4.68, 18.415], [8.746, 3.543, 18.822], [6.604, 0.788, 20.824], [4.788, 8.524, 24.146], [10.018, 6.432, 20.957], [6.663, 6.046, 16.821], [1.288, 8.526, 24.15], [1.287, 4.748, 22.76], [7.594, 8.366, 15.369], [4.788, 9.995, 22.754], [8.288, 3.272, 24.144], [7.965, 0.971, 18.697], [8.289, 4.745, 22.757], [0.97, 8.598, 19.253], [8.183, 7.283, 20.486], [3.039, 1.979, 24.513], [3.043, 7.23, 24.522], [3.68, 1.064, 16.655], [6.538, 5.859, 23.048], [9.951, 1.17, 20.75], [10.066, 10.219, 18.681], [9.956, 1.071, 17.249], [4.786, 4.747, 22.758], [6.535, 7.231, 24.517], [6.537, 1.98, 24.511], [2.999, 3.321, 20.902], [5.805, 1.616, 14.165], [4.784, 7.272, 22.562], [1.065, 6.04, 18.693], [4.786, 2.021, 22.557], [10.035, 1.978, 24.516], [1.288, 9.996, 22.757], [3.038, 0.61, 23.042], [1.285, 7.274, 22.567], [3.036, 5.943, 20.956], [8.132, 2.214, 20.359], [8.29, 8.524, 24.148], [3.72, 9.737, 15.866], [3.037, 9.672, 24.57], [1.285, 2.023, 22.56], [4.787, 3.272, 24.143], [10.04, 9.67, 24.573], [10.036, 7.228, 24.526], [1.436, 7.057, 20.493], [10.038, 5.862, 23.051], [1.456, 2.105, 20.465], [1.286, 3.274, 24.146], [6.54, 0.608, 23.042], [3.037, 5.862, 23.05], [1.128, 7.578, 17.313], [8.592, 9.165, 19.777], [3.193, 0.778, 20.801], [9.842, 8.695, 17.285], [4.573, 2.394, 20.382], [4.672, 7.014, 20.383], [2.929, 9.732, 19.239], [6.537, 4.42, 24.571], [3.051, 8.496, 20.792], [7.021, 9.065, 17.506], [9.518, 3.664, 16.424], [6.246, 8.451, 20.274], [10.037, 4.419, 24.573], [8.362, 7.212, 16.857], [3.036, 4.42, 24.573], [3.517, 2.791, 14.729], [6.813, 9.162, 16.106], [4.392, 4.597, 16.519], [4.795, 5.097, 11.968], [2.641, 6.52, 16.496], [6.655, 9.978, 19.262], [6.576, 6.086, 20.97], [6.017, 10.232, 15.604], [8.25, 6.288, 18.751], [0.17, 4.431, 17.857], [1.93, 8.2, 12.984], [3.583, 0.141, 14.137], [10.11, 6.174, 16.664], [2.296, 9.311, 17.227], [4.423, 6.475, 17.087], [3.432, 2.976, 16.712], [4.864, 8.048, 16.114], [6.547, 0.906, 15.032], [5.512, 5.906, 9.606], [8.458, 2.223, 16.952], [1.647, 3.645, 17.003], [4.049, 2.764, 18.512], [2.188, 8.535, 14.711], [3.762, 7.65, 18.608], [5.104, 5.658, 18.858], [4.889, 10.341, 18.833]]}, "structure_after_r2SCAN": {"cell_angstrom": [10.5, 10.5, 30.0], "elements": "O Si O O O O Si O O O Si O O Si O O Si Si Si O O Si O O O Si Si O Si O O O Si O O Si Si O O Si O Si O Si O O O O Si Si O O Si O O Si O O Si O O O O O O O Si O O O Si O O O Hf O O O O O Hf O O Hf O O Hf O O O Hf O O O Hf O O O Hf O Hf O O O O O O O O O O O Hf O O Hf Hf Hf O O Hf O O Hf Hf Hf Hf Hf Hf Hf O O O Hf Hf Hf O O O O O O Hf O O B O O O Ta O O O Ta Ta O O O Ta Ta O B O Ta O O O O O O", "tags": "01001000101100110111010010110011010010011000100000010010000101110110111111221222111211221221211221211122211212222211212222212122211111112111121211111111111111111111111111", "positions_angstrom": [[7.891, 5.193, 6.565], [9.357, 1.743, 10.615], [6.822, 0.282, 8.295], [1.609, 0.13, 8.246], [1.82, 1.621, 10.538], [0.536, 1.276, 6.124], [8.693, 3.921, 7.23], [8.406, 7.182, 8.267], [2.704, 9.228, 11.558], [0.491, 7.145, 8.159], [8.941, 4.575, 10.357], [7.832, 1.752, 10.1], [2.058, 3.404, 5.616], [9.74, 7.282, 9.205], [9.678, 6.048, 10.337], [7.001, 8.864, 10.145], [4.563, 2.6, 8.504], [3.688, 0.794, 13.949], [3.246, 5.207, 11.716], [7.451, 4.556, 11.011], [5.439, 8.671, 7.999], [9.575, 9.336, 11.607], [3.94, 5.146, 5.477], [1.858, 6.798, 5.886], [2.645, 3.732, 12.02], [4.308, 0.776, 6.175], [6.16, 5.524, 11.059], [0.233, 8.681, 12.566], [6.03, 9.64, 9.149], [7.02, 7.79, 6.092], [5.354, 8.95, 12.201], [7.025, 0.376, 15.962], [7.302, 1.797, 8.561], [9.786, 8.641, 10.13], [4.41, 7.724, 5.731], [0.564, 7.515, 6.563], [6.818, 8.416, 11.698], [9.622, 7.086, 5.935], [4.414, 2.258, 5.427], [3.071, 2.34, 11.276], [9.655, 0.47, 11.596], [1.221, 1.483, 9.048], [6.127, 2.892, 8.602], [3.434, 6.524, 6.213], [3.633, 1.298, 12.402], [3.928, 3.719, 7.549], [5.436, 10.142, 5.818], [4.317, 1.161, 7.767], [8.194, 6.815, 6.686], [3.628, 3.622, 5.96], [8.135, 2.38, 7.277], [2.535, 6.477, 12.513], [0.884, 2.815, 6.545], [3.536, 6.479, 7.823], [10.131, 1.416, 9.24], [1.424, 10.497, 6.624], [8.848, 4.271, 8.79], [2.868, 0.084, 5.887], [5.616, 8.594, 6.382], [9.69, 3.288, 11.088], [0.703, 9.109, 6.305], [6.789, 6.829, 11.766], [6.109, 2.299, 17.72], [4.794, 10.24, 10.032], [10.112, 3.799, 6.456], [4.083, 2.65, 10.049], [4.08, 6.363, 9.315], [1.507, 2.741, 8.061], [4.174, 7.753, 10.118], [8.181, 8.957, 12.367], [4.21, 9.092, 11.017], [2.995, 5.482, 10.137], [5.696, 2.249, 20.57], [0.855, -0.408, 19.318], [9.426, -0.504, 23.346], [7.678, 8.88, 23.06], [0.074, 2.47, 19.501], [5.926, 8.558, 24.871], [7.677, 6.156, 22.867], [7.673, 0.906, 22.86], [6.274, 3.754, 19.098], [7.991, 2.489, 19.434], [5.988, -0.332, 21.21], [4.175, 7.41, 24.448], [9.423, 5.377, 21.257], [6.04, 5.149, 17.347], [0.674, 7.412, 24.452], [0.674, 3.633, 23.062], [6.929, 7.234, 15.731], [4.175, 8.881, 23.057], [7.674, 2.157, 24.446], [7.176, -0.02, 19.034], [7.676, 3.631, 23.06], [0.434, 7.558, 19.502], [7.618, 6.299, 20.8], [2.426, 0.865, 24.816], [2.43, 6.116, 24.824], [3.244, 0.121, 16.72], [5.925, 4.745, 23.351], [9.333, 0.072, 20.986], [9.499, 9.255, 19.029], [9.261, 0.167, 17.713], [4.173, 3.632, 23.061], [5.922, 6.117, 24.819], [5.924, 0.865, 24.814], [2.432, 2.137, 21.075], [5.253, 0.606, 14.388], [4.171, 6.157, 22.864], [0.587, 5.06, 18.917], [4.173, 0.906, 22.86], [9.421, 0.864, 24.819], [0.674, 8.882, 23.059], [2.424, -0.504, 23.345], [0.672, 6.159, 22.87], [2.417, 4.865, 21.242], [7.453, 1.12, 20.761], [7.676, 7.409, 24.45], [3.174, 8.809, 16.073], [2.424, 8.558, 24.872], [0.671, 0.909, 22.862], [4.174, 2.157, 24.446], [9.427, 8.556, 24.875], [9.422, 6.114, 24.828], [0.825, 5.984, 20.783], [9.424, 4.747, 23.354], [0.847, 1.054, 20.733], [0.673, 2.159, 24.448], [5.927, -0.506, 23.344], [2.424, 4.747, 23.353], [0.596, 6.641, 17.555], [7.996, 8.174, 20.062], [2.467, -0.382, 21.186], [9.264, 7.759, 17.586], [3.983, 1.102, 20.553], [4.087, 5.956, 20.687], [2.398, 8.698, 19.559], [5.924, 3.305, 24.874], [2.455, 7.356, 21.03], [6.278, 8.101, 17.817], [8.854, 2.755, 16.947], [5.701, 7.415, 20.68], [9.424, 3.304, 24.876], [7.854, 6.274, 17.161], [2.423, 3.305, 24.876], [2.989, 1.869, 14.888], [5.885, 7.914, 16.35], [3.895, 3.692, 16.687], [4.865, 5.125, 11.982], [2.254, 5.745, 16.877], [6.018, 8.915, 19.554], [6.035, 4.955, 21.148], [5.374, 9.157, 15.721], [7.76, 5.335, 19.072], [-0.183, 3.477, 17.985], [1.962, 8.233, 13.083], [2.967, -0.729, 14.114], [9.631, 5.273, 16.862], [1.892, 8.328, 17.541], [4.058, 5.512, 17.45], [3.003, 2.067, 16.89], [4.543, 7.181, 16.414], [5.904, -0.119, 15.337], [5.571, 5.719, 9.539], [7.728, 1.317, 17.459], [1.198, 2.75, 17.022], [3.403, 1.736, 18.696], [1.792, 7.844, 14.888], [3.71, 6.901, 18.914], [4.331, 4.539, 19.194], [4.272, 9.653, 19.343]]}, "run_times": ["melt and quench of 2 cells with the learned potential PET-MAD, 64 runs (170 atoms): 2,229 to 7,857 s each on 4 vCPUs (AMD EPYC, Intel Xeon).", "r²SCAN relaxation, 128 runs (170 atoms): 117 to 1,176 s each on 16 vCPUs (AMD EPYC, Intel Xeon).", "HSE06 single point, 4 runs (170 atoms): 427 to 1,407 s each on 16 vCPUs (AMD EPYC, Intel Xeon)."]}